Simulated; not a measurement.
{"formula": "Rh2Si", "space_group": "Pnma", "property": "Raman spectrum", "method": {"name": "harmonic modes at Γ, from force constants by perturbation theory in r²SCAN", "program": "The DFT code, with our own scripts for the modes and their symmetries", "known_error": "In our tests on 8 metals, half of 23 measured Raman lines were met within 2.1%, but three were 13 to 15% off."}, "notes": ["Only a few kinds of bond are examined in naming a mode's motion, so it may also stretch others.", "The lines' areas aren't calculated.", "The k-points can move a metal's low modes far: in our tests a denser mesh raised one by half in one metal, and made a large imaginary one real in another."], "caution": "Some of these results are doubtful; see the notes after them.", "values": {"lines_allowed_by_symmetry": 18, "strongest_line_cm-1": null, "strongest_line_percent_of_area": null, "strongest_line_efficiency_1e-9_per_cm_per_sr": null, "total_efficiency_1e-9_per_cm_per_sr": null, "lines": [{"frequency_cm-1": 121, "symmetry": "B1g", "kinetic_energy_and_motion": "Rh 100%"}, {"frequency_cm-1": 129, "symmetry": "Ag", "kinetic_energy_and_motion": "Rh 94%"}, {"frequency_cm-1": 131, "symmetry": "B3g", "kinetic_energy_and_motion": "Rh 97%"}, {"frequency_cm-1": 135, "symmetry": "Ag", "kinetic_energy_and_motion": "Rh 100%"}, {"frequency_cm-1": 138, "symmetry": "B2g", "kinetic_energy_and_motion": "Rh 98%"}, {"frequency_cm-1": 151, "symmetry": "B2g", "kinetic_energy_and_motion": "Rh 93%"}, {"frequency_cm-1": 162, "symmetry": "Ag", "kinetic_energy_and_motion": "Rh 74%, Si 26%"}, {"frequency_cm-1": 172, "symmetry": "B2g", "kinetic_energy_and_motion": "Rh 90%"}, {"frequency_cm-1": 187, "symmetry": "B3g", "kinetic_energy_and_motion": "Rh 86%"}, {"frequency_cm-1": 190, "symmetry": "B1g", "kinetic_energy_and_motion": "Rh 71%, Si 29%"}, {"frequency_cm-1": 196, "symmetry": "Ag", "kinetic_energy_and_motion": "Rh 81%, Si 19%"}, {"frequency_cm-1": 223, "symmetry": "B2g", "kinetic_energy_and_motion": "Rh 92%"}, {"frequency_cm-1": 293, "symmetry": "Ag", "kinetic_energy_and_motion": "Si 63%, Rh 37%; stretches Rh–Si"}, {"frequency_cm-1": 317, "symmetry": "B2g", "kinetic_energy_and_motion": "Si 78%, Rh 22%; stretches Rh–Si"}, {"frequency_cm-1": 330, "symmetry": "B1g", "kinetic_energy_and_motion": "Si 71%, Rh 29%; stretches Rh–Si"}, {"frequency_cm-1": 342, "symmetry": "B3g", "kinetic_energy_and_motion": "Si 83%, Rh 17%; stretches Rh–Si"}, {"frequency_cm-1": 353, "symmetry": "Ag", "kinetic_energy_and_motion": "Si 86%; stretches Rh–Si"}, {"frequency_cm-1": 367, "symmetry": "B2g", "kinetic_energy_and_motion": "Si 95%; stretches Rh–Si"}], "optical_modes_by_where_symmetry_allows_them": {"Raman": "6Ag + 3B1g + 6B2g + 3B3g", "infrared": "5B1u + 2B2u + 5B3u", "neither Raman nor infrared": "3Au"}}, "structure": {"cell": {"a": 5.455, "b": 3.922, "c": 7.364}, "sites": [["Rh", "4c", 0.0269, 0.25, 0.1962], ["Rh", "4c", 0.1588, 0.25, 0.5697], ["Si", "4c", 0.2233, 0.25, 0.8935]], "relaxed_in": "r²SCAN", "starting_structure": "a calculated one from the Materials Project"}, "ground_state": {"method": "r²SCAN", "program": "dft", "energy_above_hull_meV_per_atom": 0, "magnetic_order": "none"}, "notes_on_the_results": {"notes": ["In r²SCAN the crystal has no gap, so any laser would be in resonance.", "A separate calculation of its harmonic spectrum, by frozen waves, found no imaginary mode at its own wavevectors."]}, "run_times": {"this_property": ["r²SCAN DFPT Γ-point phonons with their ground state (12 atoms, 540 k-points): 21 min on 16 vCPUs (AMD EPYC)."]}}